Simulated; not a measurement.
{"formula": "C10H10O3", "space_group": "P-1", "property": "spin–orbit splittings at the band edges", "method": {"name": "r²SCAN with spin–orbit coupling", "program": "dft", "known_error": "In our tests on 11 semiconductors with no atom heavier than tellurium, r²SCAN's split-off energies were typically 5% under the measured ones (in Carrier and Wei, arXiv:cond-mat/0403409), while its gaps are usually too narrow, and its spin splittings have had only one test against measurement (Sakano et al., arXiv:1205.3005)."}, "notes": ["The bands, and so the gap, were made self-consistent with spin–orbit coupling, with no atom moved.", "The crystal has an inversion, which with time reversal keeps every level twofold, so no band's spins are split.", "Coordinates of k are in the reciprocal axes of the conventional cell.", "The remaining notes are on the crystal's structure and ground state.", "In a crystal of molecules, the gap in r²SCAN+rVV10 was typically 35 to 45% narrower than by G₀W₀ in our tests."], "values": {"r²SCAN_gap_without_the_coupling_eV": 2.4, "r²SCAN_gap_with_the_coupling_eV": 2.4, "valence_top_at": "zone-boundary point k = (0.5, −0.5, 0.5)", "conduction_bottom_at": "zone-boundary point k = (0, 0.5, 0)", "valence_spin_splitting_meV": 0, "valence_spin_splitting_coefficient_α_eV_Å": 0, "conduction_spin_splitting_meV": 0, "conduction_spin_splitting_coefficient_α_eV_Å": 0}, "structure": {"cell": {"a": 4.683, "b": 8.117, "c": 11.481, "alpha": 110.32, "beta": 91.41, "gamma": 96.2}, "sites": [["C", "2i", 0.0166, 0.0231, 0.2556], ["C", "2i", 0.0728, 0.1023, 0.6898], ["C", "2i", 0.1361, 0.9868, 0.854], ["C", "2i", 0.2432, 0.5031, 0.14], ["C", "2i", 0.2595, 0.1577, 0.3048], ["C", "2i", 0.3038, 0.232, 0.7412], ["C", "2i", 0.3255, 0.6762, 0.5521], ["C", "2i", 0.3653, 0.1156, 0.9066], ["C", "2i", 0.4278, 0.1887, 0.409], ["C", "2i", 0.4514, 0.2394, 0.8507], ["H", "2i", 0.0434, 0.8973, 0.3929], ["H", "2i", 0.0626, 0.4192, 0.0791], ["H", "2i", 0.0702, 0.8909, 0.8977], ["H", "2i", 0.0961, 0.4901, 0.587], ["H", "2i", 0.18, 0.5587, 0.2353], ["H", "2i", 0.3119, 0.2421, 0.2507], ["H", "2i", 0.3674, 0.3265, 0.6966], ["H", "2i", 0.3915, 0.1123, 0.4693], ["H", "2i", 0.4235, 0.4271, 0.1376], ["H", "2i", 0.482, 0.1252, 0.9919], ["O", "2i", 0.1713, 0.6535, 0.4568], ["O", "2i", 0.2732, 0.58, 0.6231], ["O", "2i", 0.3227, 0.6398, 0.0909]], "relaxed_in": "r²SCAN+rVV10", "starting_structure": "a measured one from the Crystallography Open Database"}, "ground_state": {"method": "r²SCAN+rVV10", "program": "dft", "energy_above_hull_meV_per_atom": 195, "magnetic_order": "none"}, "notes_on_the_results": {"notes": ["Without the coupling, neither edge is a threefold level that lies clear of the other bands, so no split-off energy is given.", "The remaining notes are on the crystal's structure and ground state.", "Its volume ends 9% smaller than in the measured structure from which it began. The calculation leaves out thermal and zero-point expansion."]}, "run_times": {"this_property": ["r²SCAN single point, 2 runs (46 atoms): 8 s (30 k-points) and 18 s (112 k-points) on 16 vCPUs (Intel Xeon).", "r²SCAN single point with band energies, 3 runs (46 atoms, 30 k-points): from 8 s (bands at 59 k-points) to 29 s (bands at 125 k-points) on 16 vCPUs, summing to 54 s.", "r²SCAN+SOC single point with band energies (46 atoms, 30 k-points, with a search for the band edges over many further k-points): 32 s on 16 vCPUs (Intel Xeon).", "Together these used 30 vCPU-minutes."]}}